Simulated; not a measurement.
{"formula": "Rb(H2SO4)(HSO4)", "space_group": "P2_1/c", "property": "elastic stiffness", "method": {"name": "r²SCAN, from the stresses under strains of about 1% with the atoms relaxed, at 0 K", "program": "dft", "known_error": "In our tests of r²SCAN on semiconductors and insulators without moments, the bulk modulus was typically 6% from the measured one (167 crystals), and the shear modulus 4%, mostly too high (57)."}, "notes": ["The constants are the independent ones, in Voigt's notation, with x along a and y in the plane of a and b.", "The first three moduli are a polycrystal's, as Hill's means of Reuss's and Voigt's bounds, and they give the sound speeds and the Debye temperature. The hydrostatic bulk modulus is a single crystal's, in the limit of zero pressure. The minimum conductivity is Cahill's estimate of what vibrations alone would carry in the same solid fully disordered, at high temperature, and isn't the crystal's.", "An elastically stable crystal can still have unstable vibrations.", "The remaining notes are on the crystal's structure and ground state.", "The gap in r²SCAN is typically 20 to 30% too narrow, by our tests."], "values": {"bulk_modulus_GPa": 16.0, "shear_modulus_GPa": 7.8, "young_modulus_GPa": 20.2, "poisson_ratio": 0.29, "elastically_stable": true, "elastic_constants_GPa": {"C11": 25.8, "C12": 9.2, "C13": 7.8, "C22": 32.7, "C23": 11.9, "C33": 30.5, "C44": 5.4, "C55": 6.2, "C66": 9.1, "C15": -2.0, "C25": -1.5, "C35": 0.1, "C46": -0.4}, "density_g_per_cm3": 2.58, "hydrostatic_bulk_modulus_GPa": 15.7, "bulk_modulus_bounds_GPa": [15.7, 16.3], "shear_modulus_bounds_GPa": [7.5, 8.1], "universal_anisotropy_index": 0.48, "bulk_over_shear_modulus": 2.05, "young_moduli_along_x_y_z_GPa": [22.0, 26.3, 25.2], "linear_compressibilities_along_x_y_z_per_TPa": [28.1, 16.3, 19.2], "longitudinal_sound_speed_km_per_s": 3.2, "transverse_sound_speed_km_per_s": 1.74, "mean_sound_speed_km_per_s": 1.94, "debye_temperature_K": 247, "minimum_lattice_thermal_conductivity_W_per_m_K": 0.68}, "structure": {"cell": {"a": 7.361, "b": 12.419, "c": 7.914, "beta": 93.5}, "sites": [["Rb", "4e", 0.218, 0.0609, 0.1634], ["H", "4e", 0.1055, 0.7455, 0.6003], ["H", "4e", 0.33, 0.544, 0.113], ["H", "4e", 0.4747, 0.6549, 0.7574], ["S", "4e", 0.2466, 0.1124, 0.6792], ["S", "4e", 0.2526, 0.6984, 0.3222], ["O", "4e", 0.1056, 0.0734, 0.7804], ["O", "4e", 0.0861, 0.699, 0.1894], ["O", "4e", 0.178, 0.6526, 0.4728], ["O", "4e", 0.218, 0.2085, 0.5819], ["O", "4e", 0.2975, 0.0244, 0.5492], ["O", "4e", 0.3129, 0.69, 0.8477], ["O", "4e", 0.3942, 0.6316, 0.2538], ["O", "4e", 0.418, 0.122, 0.8023]], "relaxed_in": "r²SCAN", "starting_structure": "a calculated one from the Materials Project"}, "ground_state": {"method": "r²SCAN", "program": "dft", "energy_above_hull_meV_per_atom": 0, "magnetic_order": "none"}, "run_times": {"this_property": ["r²SCAN relaxation in a fixed cell for the elastic constants, 9 runs (56 atoms, 36 k-points): from 44 s (5 steps) to 3.9 min (8 steps) on 16 vCPUs, summing to 15 min."]}}